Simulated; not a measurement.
{"material": "amorphous SiO₂/largely crystalline HfO₂ with an oxide layer of 50% Ba and 50% La, at 3.6×10¹⁴ cations/cm²", "family": "thinner and thicker dipole layers between amorphous silica and largely crystalline hafnia", "design": {"dopant": "La", "codopant": "Ba", "share": 50, "cations": 4}, "added_cations_1e14_per_cm2": {"Ba": 1.81, "La": 1.81}, "method": "Learned potentials made this structure. NEP89 quenched the two films, and PET-MAD relaxed them, and then, with every mass set to 25 u, melted the middle of the stack at 5000 K, held it at 3200 K for 4.5 ps, cooled it to 1400 K in 9 ps and then to 100 K, and relaxed it. r²SCAN at 500 eV (PAW, Γ point, dipole correction) then relaxed it for up to 12 steps, towards 0.12 eV/Å. Atoms tagged 0 stayed where the potentials put them, and those tagged 2 moved as one body. The undoped stacks' and crystalline oxides' values were calculated beforehand in the DFT code, with the same PAW files. A threshold shift is the vacuum step of a blank, which is the same stack with a layer of HfO₂, less this stack's. The blank's layer has as many cations as this one. What HSE06 adds to the blank is taken from a blank with eight. No cell was tested for whether bonds still join the silica to the hafnia.", "check_against_measurements": "At this dose the method failed its check. With La, Al and Y, mean shifts from the blank were 0.165 V off, where predicting no shift gives 0.166, though the three came out in the measured order. From the stack with no layer, which wasn't the check's zero, they were 0.05 V off. The measured values were interpolated or scaled from other doses, and the other elements and quantities are unchecked at this one. No measured shift was compared for Ba. Measured with La alone, in other stacks: −55 mV for each 10¹⁴/cm² (Suarez-Segovia et al., IEEE Electron Device Letters), and −0.35 V from a cap of unknown dose (Sato et al., VLSI Symposium 2008).", "limits": "There is no silicon channel, gate metal or fixed charge, and the layer was put at the interface by hand. The potentials have no explicit long-range electrostatics. PET-MAD's energies favour large dipoles more than r²SCAN's do, so it probably exaggerates differences between layers. The slab's free faces can set its gap. The melt's height is fixed by an assumed volume for each oxide, which the added thickness mostly repeats.", "note": "This is one small glass. Its step scatters from glass to glass by 0.6 to 1.2 V, depending on the layer, so only the mean of many is a prediction. A state's shares are as the DFT code divides it among the atoms, and another division would give other shares.", "zero_of_the_shifts": "The blank only adds HfO₂ to HfO₂, which should shift nothing, yet its vacuum step lies 0.21 ± 0.05 V from that of the stack with no layer, for an unknown cause. So the zero of these shifts is unsure by about that much, and those from the blank were mostly more negative than the measured ones.", "threshold_shift_of_all_cells_V": {"mean": -0.642, "standard_error": 0.069, "cells": 128, "mean_from_the_stack_with_no_layer": -0.429}, "r2SCAN": {"vacuum_step_hafnia_less_silica_eV": -0.665, "slab_gap_eV": 4.109, "highest_filled_state_shares": {"Si": 0.03, "O": 0.91, "Hf": 0.0, "Ba": 0.05, "La": 0.01}, "lowest_empty_state_shares": {"Si": 0.01, "O": 0.35, "Hf": 0.34, "Ba": 0.01, "La": 0.29}, "threshold_shift_V": -0.496, "largest_force_left_eV_per_angstrom": 0.11, "dopants": {"Ba": {"effective_coordination_number": 5.16, "oxygen_bond_angstrom": 2.717, "share_of_its_oxygens_on_Si": 0.73, "share_of_its_oxygens_on_Hf": 0.45}, "La": {"effective_coordination_number": 4.74, "oxygen_bond_angstrom": 2.433, "share_of_its_oxygens_on_Si": 0.46, "share_of_its_oxygens_on_Hf": 0.77}}, "Si_O_Si_bridges": 41, "oxygens_on_one_Si": 14, "O_O_bonds": 0}, "structure_from_the_learned_potentials": {"cell_angstrom": [10.5, 10.5, 28.0], "elements": "Si Si O O Si O O Si O Si Si Si O O O O Si Si O O O O Si O O O O O Si O Si O O O O O Si O Si O Si O O O O O O O O O Si O Si Si Si Si O Si O O O O O Si Si O O O O O O Si O Hf O Hf O O O O O O O O O Hf O Hf Hf O O O O O O Hf Hf O Hf Hf O O O O O O Hf Hf O Hf Hf Hf O O Hf O Hf O O Hf O Hf O O Hf Hf O Hf O O O O O O Hf O O O O Hf O Hf O O O O Ba O O Ba La La O", "tags": "011000010001101000101101010110100101011010111000000101110001111011010101222121111121211212211212111121122221112122212222222212112221112211221111111111111", "positions_angstrom": [[4.136, 7.156, 6.207], [7.606, 7.282, 15.373], [6.67, 0.348, 10.85], [8.192, 3.64, 8.526], [0.783, 10.255, 5.859], [3.46, 0.611, 8.891], [5.888, 6.121, 8.426], [4.054, 6.138, 11.419], [10.328, 5.417, 7.804], [1.398, 2.364, 6.353], [1.23, 7.497, 5.778], [6.779, 6.268, 12.744], [7.107, 7.446, 13.809], [1.045, 3.868, 5.929], [2.788, 2.762, 10.099], [9.166, 0.664, 8.724], [3.33, 0.616, 7.284], [4.938, 7.411, 8.823], [4.646, 7.133, 19.26], [4.761, 0.127, 6.745], [7.508, 8.804, 15.843], [7.059, 4.815, 13.258], [5.347, 4.935, 7.404], [3.14, 0.68, 11.638], [4.253, 4.158, 8.313], [5.605, 2.133, 12.463], [7.31, 9.97, 6.96], [1.333, 6.88, 9.833], [9.006, 6.522, 10.782], [4.71, 5.647, 6.088], [8.737, 3.515, 10.039], [0.608, 2.029, 7.734], [0.932, 1.259, 5.224], [1.1, 0.632, 9.937], [3.703, 7.352, 7.766], [4.343, 4.642, 10.922], [5.804, 9.42, 7.029], [5.456, 2.5, 9.84], [1.601, 8.855, 13.877], [8.168, 1.87, 6.579], [0.002, 1.47, 9.122], [9.794, 10.191, 6.456], [6.949, 1.518, 18.034], [7.705, 2.849, 11.053], [2.504, 6.113, 11.958], [0.265, 6.257, 5.335], [1.03, 7.616, 7.408], [5.348, 8.243, 5.96], [2.071, 10.156, 6.878], [5.714, 8.797, 8.532], [7.937, 3.423, 6.952], [10.131, 2.694, 10.096], [8.584, 0.428, 7.203], [2.649, 1.076, 10.204], [4.216, 3.485, 9.759], [1.266, 7.118, 11.456], [6.418, 3.913, 6.775], [10.377, 4.962, 6.242], [2.784, 7.264, 5.35], [4.334, 7.306, 10.322], [1.675, 8.464, 12.268], [9.154, 4.953, 10.577], [3.678, 2.163, 14.788], [0.256, 6.779, 8.573], [6.387, 1.878, 11.049], [7.517, 6.807, 11.365], [2.973, 2.084, 6.654], [9.375, 7.254, 9.356], [0.846, 8.879, 5.008], [10.21, 6.864, 11.854], [8.918, 4.305, 5.997], [0.733, 3.839, 17.081], [3.514, 0.325, 22.928], [10.134, 7.323, 21.464], [6.0, 2.073, 21.164], [9.024, 5.503, 18.899], [5.998, 5.572, 21.171], [10.353, 5.23, 17.273], [4.836, 0.317, 19.365], [7.11, 9.316, 18.383], [7.395, 6.522, 18.48], [1.473, 3.864, 15.632], [0.749, 9.071, 21.172], [1.551, 7.454, 14.811], [0.747, 5.574, 21.178], [0.4, 7.129, 16.455], [8.38, 1.156, 15.115], [2.221, 2.074, 22.556], [6.136, 5.179, 17.78], [8.763, 3.822, 22.933], [8.724, 2.078, 20.969], [9.914, 7.358, 19.247], [8.96, 0.338, 17.384], [3.476, 2.08, 20.972], [7.721, 3.967, 18.3], [10.134, 3.823, 21.461], [5.174, 2.172, 18.578], [1.944, 6.936, 17.79], [3.482, 3.628, 16.175], [8.903, 2.122, 18.669], [5.999, 9.072, 21.169], [10.351, 8.94, 16.981], [9.992, 3.745, 19.417], [3.475, 9.071, 20.976], [3.512, 3.822, 22.931], [8.721, 5.572, 20.976], [2.22, 5.572, 22.561], [3.599, 0.379, 15.797], [4.125, 5.539, 17.149], [9.095, 9.196, 18.738], [2.22, 9.071, 22.559], [10.28, 0.335, 15.847], [8.763, 0.326, 22.923], [8.761, 7.323, 22.934], [7.469, 9.071, 22.557], [9.902, 0.386, 19.451], [10.137, 0.323, 21.456], [6.322, 3.822, 22.982], [3.472, 5.572, 20.974], [7.471, 2.074, 22.553], [3.511, 7.322, 22.929], [4.887, 0.324, 21.458], [6.324, 0.325, 22.982], [1.072, 3.821, 22.988], [3.047, 5.732, 18.831], [7.469, 5.572, 22.559], [6.405, 6.327, 16.006], [7.152, 0.137, 16.372], [1.074, 0.324, 22.982], [1.071, 7.325, 22.992], [6.321, 7.323, 22.985], [2.1, 4.032, 18.04], [1.654, 0.649, 16.116], [4.898, 4.08, 19.252], [4.883, 3.822, 21.457], [8.723, 9.069, 20.974], [3.739, 1.773, 17.342], [5.586, 3.451, 16.678], [0.749, 2.075, 21.169], [4.884, 7.321, 21.458], [3.09, 9.412, 14.313], [5.203, 8.994, 18.689], [4.454, 9.227, 16.906], [5.624, 0.566, 15.182], [10.276, 2.512, 17.154], [5.104, 6.567, 12.595], [5.209, 9.798, 12.399], [3.929, 4.82, 14.602], [9.096, 6.754, 15.579], [2.529, 3.095, 12.857], [4.098, 6.935, 15.241], [6.439, 2.871, 14.386], [0.319, 9.758, 14.206]]}, "structure_after_r2SCAN": {"cell_angstrom": [10.5, 10.5, 28.0], "elements": "Si Si O O Si O O Si O Si Si Si O O O O Si Si O O O O Si O O O O O Si O Si O O O O O Si O Si O Si O O O O O O O O O Si O Si Si Si Si O Si O O O O O Si Si O O O O O O Si O Hf O Hf O O O O O O O O O Hf O Hf Hf O O O O O O Hf Hf O Hf Hf O O O O O O Hf Hf O Hf Hf Hf O O Hf O Hf O O Hf O Hf O O Hf Hf O Hf O O O O O O Hf O O O O Hf O Hf O O O O Ba O O Ba La La O", "tags": "011000010001101000101101010110100101011010111000000101110001111011010101222121111121211212211212111121122221112122212222222212112221112211221111111111111", "positions_angstrom": [[4.136, 7.156, 6.207], [7.647, 7.278, 15.376], [6.68, 0.331, 10.801], [8.192, 3.64, 8.526], [0.783, 10.255, 5.859], [3.46, 0.611, 8.891], [5.888, 6.121, 8.426], [4.078, 6.131, 11.414], [10.328, 5.417, 7.804], [1.398, 2.364, 6.353], [1.23, 7.497, 5.778], [6.792, 6.295, 12.747], [7.084, 7.47, 13.831], [1.045, 3.868, 5.929], [2.809, 2.761, 10.111], [9.166, 0.664, 8.724], [3.33, 0.616, 7.284], [4.938, 7.411, 8.823], [4.693, 7.134, 19.242], [4.761, 0.127, 6.745], [7.563, 8.794, 15.878], [7.079, 4.84, 13.244], [5.347, 4.935, 7.404], [3.152, 0.668, 11.643], [4.253, 4.158, 8.313], [5.654, 2.097, 12.453], [7.31, 9.97, 6.96], [1.343, 6.864, 9.823], [9.026, 6.528, 10.791], [4.71, 5.647, 6.088], [8.751, 3.52, 10.033], [0.608, 2.029, 7.734], [0.932, 1.259, 5.224], [1.106, 0.629, 9.935], [3.703, 7.352, 7.766], [4.39, 4.642, 10.918], [5.804, 9.42, 7.029], [5.479, 2.505, 9.836], [1.646, 8.831, 13.865], [8.168, 1.87, 6.579], [0.008, 1.467, 9.124], [9.794, 10.191, 6.456], [6.989, 1.529, 18.013], [7.737, 2.822, 11.041], [2.526, 6.085, 11.938], [0.265, 6.257, 5.335], [1.03, 7.616, 7.408], [5.348, 8.243, 5.96], [2.071, 10.156, 6.878], [5.714, 8.797, 8.532], [7.937, 3.423, 6.952], [10.149, 2.711, 10.074], [8.584, 0.428, 7.203], [2.657, 1.076, 10.214], [4.233, 3.482, 9.764], [1.296, 7.104, 11.446], [6.418, 3.913, 6.775], [10.377, 4.962, 6.242], [2.784, 7.264, 5.35], [4.331, 7.301, 10.315], [1.729, 8.448, 12.252], [9.156, 4.957, 10.585], [3.763, 2.201, 14.784], [0.256, 6.779, 8.573], [6.414, 1.859, 11.028], [7.548, 6.839, 11.381], [2.973, 2.084, 6.654], [9.385, 7.26, 9.36], [0.846, 8.879, 5.008], [10.244, 6.849, 11.854], [8.918, 4.305, 5.997], [0.768, 3.852, 17.06], [3.544, 0.344, 22.917], [10.163, 7.342, 21.453], [6.03, 2.093, 21.153], [9.069, 5.516, 18.898], [6.027, 5.592, 21.16], [10.38, 5.24, 17.248], [4.892, 0.347, 19.359], [7.135, 9.344, 18.391], [7.467, 6.56, 18.432], [1.509, 3.868, 15.61], [0.778, 9.09, 21.161], [1.606, 7.428, 14.786], [0.776, 5.593, 21.166], [0.441, 7.128, 16.424], [8.41, 1.131, 15.096], [2.25, 2.093, 22.545], [6.183, 5.203, 17.796], [8.792, 3.841, 22.922], [8.753, 2.098, 20.958], [9.958, 7.368, 19.242], [8.997, 0.332, 17.371], [3.506, 2.1, 20.961], [7.738, 3.978, 18.356], [10.163, 3.842, 21.45], [5.222, 2.197, 18.572], [1.992, 6.932, 17.745], [3.53, 3.66, 16.17], [8.945, 2.128, 18.658], [6.028, 9.091, 21.158], [10.398, 8.93, 16.97], [10.035, 3.753, 19.405], [3.504, 9.09, 20.964], [3.541, 3.842, 22.92], [8.75, 5.591, 20.965], [2.249, 5.591, 22.55], [3.638, 0.412, 15.789], [4.177, 5.555, 17.144], [9.124, 9.204, 18.727], [2.249, 9.091, 22.548], [10.306, 0.301, 15.818], [8.792, 0.345, 22.912], [8.79, 7.342, 22.923], [7.498, 9.091, 22.546], [9.934, 0.397, 19.439], [10.166, 0.343, 21.445], [6.351, 3.841, 22.971], [3.501, 5.591, 20.963], [7.5, 2.093, 22.542], [3.54, 7.341, 22.918], [4.916, 0.343, 21.447], [6.353, 0.344, 22.971], [1.101, 3.841, 22.977], [3.089, 5.741, 18.816], [7.498, 5.591, 22.548], [6.464, 6.311, 16.009], [7.179, 0.132, 16.38], [1.103, 0.343, 22.971], [1.1, 7.344, 22.981], [6.35, 7.343, 22.974], [2.133, 4.046, 18.016], [1.678, 0.722, 15.988], [4.904, 4.101, 19.238], [4.912, 3.842, 21.446], [8.752, 9.088, 20.963], [3.785, 1.788, 17.338], [5.636, 3.48, 16.669], [0.778, 2.094, 21.158], [4.913, 7.34, 21.447], [3.124, 9.412, 14.312], [5.233, 9.018, 18.708], [4.492, 9.276, 16.924], [5.666, 0.546, 15.149], [10.293, 2.539, 17.135], [5.122, 6.579, 12.583], [5.251, 9.822, 12.431], [3.909, 4.86, 14.59], [9.148, 6.756, 15.52], [2.498, 3.141, 12.905], [4.161, 6.957, 15.232], [6.507, 2.851, 14.37], [0.338, 9.696, 14.193]]}, "run_times": ["melt and quench of 2 cells with the learned potential PET-MAD, 64 runs (153 atoms): 1,863 to 4,908 s each on 4 vCPUs (AMD EPYC, Intel Xeon).", "r²SCAN relaxation, 128 runs (153 atoms): 119 to 816 s each on 16 vCPUs (AMD EPYC, Intel Xeon).", "HSE06 single point, 4 runs (153 atoms): 329 to 444 s each on 16 vCPUs (AMD EPYC)."]}